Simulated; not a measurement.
{"formula": "Mo", "space_group": "Im-3m", "property": "relaxed structure and ground state", "method": {"name": "PBE", "program": "dft", "in_general": "The crystal is relaxed with density functional theory in a plane-wave PAW code, using PBE, a GGA functional, with spin. DFT starts from a learned potential's guess (PET-MAD or PET-OMat) where that lies near the starting structure, and from the starting structure too where the guess goes far. A few collinear magnetic orders are tried wherever a moment survives, and the relaxation keeps the starting symmetry unless such an order lowers it. All this is at 0 K, for perfectly ordered crystals, without zero-point energy, spin–orbit coupling, a Hubbard U or long-range dispersion forces."}, "structure": {"cell": {"a": 3.161}, "sites": [["Mo", "2a", 0, 0, 0]], "relaxed_in": "PBE", "starting_structure": "a measured one from the Crystallography Open Database", "before_relaxation": {"space_group": "Im-3m", "cell": {"a": 3.146}, "sites": [["Mo", "2a", 0, 0, 0]]}}, "values": {"volume_Å3_per_atom": 15.79, "density_g_per_cm3": 10.09, "formation_energy_eV_per_atom": 0.0, "band_gap_eV": 0.0, "magnetic_order": "none"}, "measured": ["Measured at an unlisted temperature: a = 3.146 Å (Bernuy-Lopez et al., Chemistry of Materials, 2007; COD 4001313). The relaxed volume is 1.4% larger."], "notes_on_the_results": {"notes": ["Relaxed Mo: space group Im-3m, 1 atom in the primitive cell, 15.79 Å³ per atom, 10.09 g/cm³", "Neighbours: Mo has 14 Mo (8 at 2.74 and 6 at 3.16 Å).", "Formation energy: 0.000 eV per atom, from bcc Mo (space group Im-3m).", "Magnetism: no moments. No lower state came from starting with parallel spins.", "Band gap (PBE): none, so it is a metal. The density of states at the Fermi level, averaged over about 0.1 eV, is 0.61 per eV per atom."]}, "run_times": {"this_calculation": ["PBE single point, 3 runs (1 atom): from 1 s (9×9×9 k-mesh, spin-polarised) to 3 s (15×15×15 k-mesh, spin-polarised, light settings) on 4 vCPUs, summing to 5 s.", "PBE relaxation, 2 runs (1 atom, 4 steps): 2 s (18×18×18 k-mesh) and 3 s (24×24×24 k-mesh) on 4 vCPUs (AMD EPYC).", "PBE single point with band energies (1 atom, 14×14×14 k-mesh, bands at 413 k-points): 1 s on 4 vCPUs (AMD EPYC).", "Together these used 44 vCPU-seconds."]}}